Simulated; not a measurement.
{"material": "amorphous SiO₂/largely crystalline HfO₂ with an oxide layer of 75% P and 25% La", "family": "dipole layers between amorphous silica and largely crystalline hafnia", "design": {"dopant": "La", "codopant": "P", "share": 75}, "added_cations_1e14_per_cm2": {"La": 1.81, "P": 5.44}, "method": "Learned potentials made this structure. NEP89 quenched the two films, and PET-MAD relaxed them, and then, with every mass set to 25 u, melted the middle of the stack at 5000 K, held it at 3200 K for 4.5 ps, cooled it to 1400 K in 9 ps and then to 100 K, and relaxed it. r²SCAN at 500 eV (PAW, Γ point, dipole correction) then relaxed it for up to 12 steps, towards 0.12 eV/Å. Atoms tagged 0 stayed where the potentials put them, and those tagged 2 moved as one body. The undoped stacks' and crystalline oxides' values were calculated beforehand in the DFT code, with the same PAW files. A threshold shift is the vacuum step of a blank, which is the same stack with a layer of HfO₂, less this stack's. In trials with P alone, no chain of bonds joined the silica to the hafnia in 3 of 16 cells. The shift of such a cell is that of two separate faces with the oxide between them, and not of a bonded gate stack.", "check_against_measurements": "This method missed its check: for six elements, differences between mean shifts were 0.32 V off, where 0.25 was allowed and predicting no change gives 0.44. That supports a large change's direction, and not its size. The other quantities are unchecked. No measured shift was compared for P.", "limits": "There is no silicon channel, gate metal or fixed charge, and the layer was put at the interface by hand. The potentials have no explicit long-range electrostatics. PET-MAD's energies favour large dipoles more than r²SCAN's do, so it probably exaggerates differences between layers. The slab's free faces can set its gap. The melt's height is fixed by an assumed volume for each oxide, which the added thickness mostly repeats.", "note": "This is one small glass. Its step scatters from glass to glass by 0.6 to 1.2 V, depending on the layer, so only the mean of many is a prediction. A state's shares are as the DFT code divides it among the atoms, and another division would give other shares.", "zero_of_the_shifts": "The blank only adds HfO₂ to HfO₂, which should shift nothing, yet its vacuum step lies 0.26 ± 0.05 V from that of the stack with no layer, for an unknown cause. So the zero of these shifts is unsure by about that much, and those from the blank were mostly more negative than the measured ones.", "threshold_shift_of_all_cells_V": {"mean": -0.51, "standard_error": 0.103, "cells": 127, "mean_from_the_stack_with_no_layer": -0.246}, "r2SCAN": {"vacuum_step_hafnia_less_silica_eV": 0.414, "slab_gap_eV": 3.441, "highest_filled_state_shares": {"O": 0.93, "Si": 0.0, "Hf": 0.05, "La": 0.01, "P": 0.01}, "lowest_empty_state_shares": {"O": 0.64, "Si": 0.35, "Hf": 0.0, "La": 0.01, "P": 0.0}, "threshold_shift_V": -1.69, "largest_force_left_eV_per_angstrom": 1.322, "dopants": {"La": {"effective_coordination_number": 5.29, "oxygen_bond_angstrom": 2.433, "share_of_its_oxygens_on_Si": 0.0, "share_of_its_oxygens_on_Hf": 0.82}, "P": {"effective_coordination_number": 3.91, "oxygen_bond_angstrom": 1.541, "share_of_its_oxygens_on_Si": 0.13, "share_of_its_oxygens_on_Hf": 0.7}}, "Si_O_Si_bridges": 46, "oxygens_on_one_Si": 4, "O_O_bonds": 0}, "structure_from_the_learned_potentials": {"cell_angstrom": [10.5, 10.5, 30.0], "elements": "O O O O O O Si O Si Si Si O O O O O Si Si Si O O O O O O Si Si Si O O O Si O O O O Si O O O O Si O O O O Si Si O O Si Si O O Si O O O O O Si Si Si Si O O O Si O O O Si O O Hf O O Hf Hf Hf O O O Hf O O O O Hf O O O Hf O O Hf O O O O Hf O Hf O O Hf O O O O O O Hf Hf Hf O Hf Hf O O O Hf Hf O Hf O O O Hf O Hf O O O O O O O O Hf Hf O O Hf O O O O O O La O O O P P O O O O P O P P O O O O La P", "tags": "01000110010010111010110110011101111010000110111101110000110000011010101022221112112112212212212122211122122221112211111112221112121121212122221111111111111111111111111111", "positions_angstrom": [[2.609, 7.785, 8.215], [4.121, 8.432, 17.019], [5.663, 5.964, 8.432], [4.306, 8.141, 6.266], [8.296, 1.01, 6.103], [8.724, 8.429, 11.524], [8.665, 1.691, 11.446], [8.242, 5.737, 7.427], [5.286, 4.387, 8.366], [9.981, 4.276, 11.653], [10.488, 8.053, 6.38], [6.395, 3.799, 7.356], [2.88, 2.649, 12.339], [2.153, 3.563, 5.646], [5.371, 3.75, 9.868], [1.182, 9.709, 9.536], [2.408, 4.131, 11.79], [8.825, 5.439, 5.94], [1.183, 8.134, 9.096], [3.838, 4.085, 7.704], [5.032, 1.138, 10.162], [3.392, 5.351, 12.278], [0.274, 1.742, 5.936], [7.414, 2.268, 10.593], [6.289, 9.062, 12.471], [6.728, 1.001, 6.433], [0.624, 3.317, 6.181], [4.952, 9.296, 13.37], [8.034, 6.913, 9.602], [8.083, 0.443, 12.382], [6.477, 1.127, 8.061], [5.854, 0.146, 9.187], [0.921, 4.408, 12.387], [7.004, 9.904, 10.092], [5.406, 2.442, 12.323], [6.797, 8.0, 7.451], [1.033, 3.4, 9.276], [1.538, 8.068, 5.863], [9.853, 0.628, 8.131], [2.889, 5.972, 6.191], [6.051, 10.086, 6.01], [4.285, 6.23, 13.311], [1.383, 1.814, 9.338], [4.785, 4.361, 5.287], [4.098, 0.103, 12.779], [2.244, 4.115, 10.148], [4.075, 1.731, 12.971], [0.33, 0.59, 9.413], [9.567, 6.902, 5.643], [9.837, 0.917, 10.655], [7.541, 9.539, 11.596], [9.242, 7.094, 10.705], [9.976, 4.324, 5.611], [4.895, 9.647, 8.331], [7.15, 6.618, 8.244], [6.222, 2.207, 5.45], [10.176, 2.761, 15.538], [0.371, 7.327, 10.329], [7.487, 4.775, 5.177], [0.604, 3.731, 7.735], [3.409, 4.463, 6.17], [5.507, 8.925, 7.013], [6.265, 3.812, 5.736], [5.806, 2.455, 10.736], [4.163, 7.847, 13.173], [0.049, 7.833, 8.032], [9.19, 2.972, 12.331], [2.859, 7.511, 6.631], [10.186, 3.791, 10.11], [9.984, 9.557, 6.032], [5.873, 5.654, 13.405], [9.77, 0.587, 6.524], [8.897, 3.614, 22.808], [1.904, 8.865, 22.815], [7.148, 10.278, 23.294], [3.648, 1.219, 24.823], [8.769, 1.552, 20.209], [3.643, 0.883, 19.454], [10.499, 0.904, 19.269], [5.399, 2.366, 24.396], [10.135, 2.656, 18.064], [3.751, 4.632, 21.142], [3.653, 8.91, 24.774], [6.978, 0.919, 19.58], [8.349, 3.79, 16.73], [1.901, 6.143, 23.006], [7.15, 6.469, 24.818], [0.108, 4.785, 21.255], [7.149, 5.028, 23.292], [1.9, 3.615, 22.811], [5.323, 1.799, 20.431], [5.402, 3.612, 22.81], [3.649, 10.278, 23.297], [7.193, 4.578, 21.216], [8.899, 8.862, 22.812], [6.573, 3.269, 17.337], [0.151, 6.469, 24.82], [5.398, 0.891, 23.008], [7.15, 1.22, 24.818], [6.766, 8.35, 17.979], [10.495, 6.251, 18.576], [5.41, 9.693, 14.864], [8.898, 2.366, 24.393], [3.651, 3.66, 24.768], [2.511, 6.331, 16.865], [1.902, 7.614, 24.398], [1.9, 0.892, 23.007], [0.149, 1.22, 24.821], [3.651, 6.467, 24.818], [9.142, 5.09, 19.188], [1.678, 5.147, 19.148], [0.564, 2.364, 20.485], [0.15, 10.279, 23.296], [3.65, 5.028, 23.292], [8.869, 8.648, 20.777], [8.646, 9.756, 18.819], [5.495, 3.776, 20.56], [1.839, 3.85, 20.728], [7.192, 10.064, 21.085], [6.484, 6.379, 15.841], [5.114, 4.151, 18.453], [5.4, 7.615, 24.394], [1.9, 2.365, 24.396], [0.149, 8.911, 24.771], [3.207, 4.653, 17.954], [3.478, 10.248, 21.088], [7.935, 9.568, 16.339], [8.9, 0.89, 23.006], [1.885, 8.793, 20.571], [5.398, 8.863, 22.809], [5.61, 9.76, 16.858], [7.518, 7.348, 20.609], [5.4, 6.14, 23.003], [5.253, 10.223, 18.886], [7.147, 8.911, 24.768], [2.993, 2.826, 19.272], [7.15, 3.662, 24.77], [7.188, 3.047, 19.252], [0.147, 3.662, 24.767], [0.149, 5.03, 23.293], [8.9, 7.615, 24.397], [8.9, 6.142, 23.006], [0.088, 10.077, 21.045], [8.978, 3.654, 20.564], [4.136, 5.727, 14.889], [0.054, 7.613, 20.144], [10.49, 0.258, 17.024], [4.172, 6.503, 18.562], [5.865, 3.959, 15.469], [3.057, 3.239, 16.456], [5.375, 8.094, 20.468], [1.783, 9.148, 16.0], [2.132, 8.059, 18.574], [9.238, 5.721, 11.622], [9.898, 3.541, 16.822], [8.214, 8.754, 17.629], [6.753, 1.258, 17.3], [3.285, 7.56, 20.975], [4.054, 1.927, 14.609], [9.252, 7.665, 17.55], [5.727, 5.43, 15.016], [0.127, 4.87, 16.916], [3.269, 1.825, 15.954], [0.946, 10.334, 15.875], [0.071, 10.442, 14.6], [4.064, 0.982, 16.963], [1.845, 0.079, 19.131], [1.917, 1.175, 15.645], [8.744, 1.014, 15.158], [3.217, 7.406, 17.72]]}, "structure_after_r2SCAN": {"cell_angstrom": [10.5, 10.5, 30.0], "elements": "O O O O O O Si O Si Si Si O O O O O Si Si Si O O O O O O Si Si Si O O O Si O O O O Si O O O O Si O O O O Si Si O O Si Si O O Si O O O O O Si Si Si Si O O O Si O O O Si O O Hf O O Hf Hf Hf O O O Hf O O O O Hf O O O Hf O O Hf O O O O Hf O Hf O O Hf O O O O O O Hf Hf Hf O Hf Hf O O O Hf Hf O Hf O O O Hf O Hf O O O O O O O O Hf Hf O O Hf O O O O O O La O O O P P O O O O P O P P O O O O La P", "tags": "01000110010010111010110110011101111010000110111101110000110000011010101022221112112112212212212122211122122221112211111112221112121121212122221111111111111111111111111111", "positions_angstrom": [[2.609, 7.785, 8.215], [3.657, 9.127, 16.759], [5.663, 5.964, 8.432], [4.306, 8.141, 6.266], [8.296, 1.01, 6.103], [8.639, 8.422, 11.54], [8.613, 1.668, 11.389], [8.242, 5.737, 7.427], [5.286, 4.387, 8.366], [9.896, 4.262, 11.637], [10.488, 8.053, 6.38], [6.395, 3.799, 7.356], [2.838, 2.731, 12.0], [2.153, 3.563, 5.646], [5.357, 3.774, 9.855], [1.175, 9.716, 9.518], [2.32, 4.234, 11.656], [8.825, 5.439, 5.94], [1.168, 8.136, 9.112], [3.838, 4.085, 7.704], [5.029, 1.156, 10.096], [3.262, 5.457, 12.166], [0.274, 1.742, 5.936], [7.416, 2.287, 10.478], [6.106, 9.089, 12.288], [6.728, 1.001, 6.433], [0.624, 3.317, 6.181], [4.74, 9.415, 13.121], [8.022, 6.923, 9.59], [7.919, 0.467, 12.268], [6.477, 1.127, 8.061], [5.859, 0.139, 9.172], [0.853, 4.42, 12.309], [7.023, 9.88, 10.006], [5.376, 2.446, 12.229], [6.797, 8.0, 7.451], [0.966, 3.418, 9.274], [1.538, 8.068, 5.863], [9.853, 0.628, 8.131], [2.889, 5.972, 6.191], [6.051, 10.086, 6.01], [4.179, 6.363, 13.153], [1.355, 1.845, 9.363], [4.785, 4.361, 5.287], [3.901, 0.178, 12.44], [2.129, 4.28, 10.024], [3.955, 1.79, 12.712], [0.324, 0.6, 9.425], [9.567, 6.902, 5.643], [9.814, 0.893, 10.654], [7.45, 9.534, 11.554], [9.198, 7.104, 10.73], [9.976, 4.324, 5.611], [4.895, 9.647, 8.331], [7.15, 6.618, 8.244], [6.222, 2.207, 5.45], [10.244, 3.34, 14.993], [0.323, 7.344, 10.332], [7.487, 4.775, 5.177], [0.604, 3.731, 7.735], [3.409, 4.463, 6.17], [5.507, 8.925, 7.013], [6.265, 3.812, 5.736], [5.816, 2.46, 10.671], [3.964, 7.949, 12.996], [0.049, 7.833, 8.032], [9.079, 2.967, 12.289], [2.859, 7.511, 6.631], [10.101, 3.756, 10.091], [9.984, 9.557, 6.032], [5.79, 5.869, 13.05], [9.77, 0.587, 6.524], [8.548, 4.144, 22.298], [1.555, 9.395, 22.305], [6.799, 10.809, 22.783], [3.299, 1.749, 24.312], [8.76, 2.323, 19.508], [3.325, 1.437, 19.082], [10.49, 1.462, 18.788], [5.05, 2.896, 23.886], [10.678, 3.277, 17.506], [3.399, 5.241, 20.679], [3.304, 9.44, 24.263], [6.782, 1.481, 19.132], [8.461, 3.78, 16.444], [1.552, 6.673, 22.495], [6.801, 7.0, 24.307], [-0.184, 5.082, 20.674], [6.8, 5.559, 22.782], [1.551, 4.146, 22.301], [5.088, 2.288, 20.017], [5.054, 4.142, 22.299], [3.3, 10.808, 22.787], [6.713, 5.22, 20.681], [8.55, 9.393, 22.301], [6.538, 3.904, 16.913], [-0.198, 7.0, 24.31], [5.049, 1.422, 22.498], [6.801, 1.75, 24.308], [6.369, 8.779, 17.418], [10.266, 6.821, 18.062], [5.097, 9.915, 14.579], [8.55, 2.897, 23.883], [3.302, 4.191, 24.257], [2.375, 6.87, 16.191], [1.553, 8.144, 23.887], [1.551, 1.423, 22.497], [-0.2, 1.751, 24.31], [3.302, 6.998, 24.308], [8.83, 5.652, 18.609], [1.438, 5.591, 18.513], [1.229, 2.474, 19.889], [-0.199, 10.81, 22.786], [3.301, 5.559, 22.781], [8.563, 9.186, 20.277], [8.165, 10.25, 18.352], [5.062, 4.257, 20.01], [1.634, 4.378, 20.171], [6.995, 10.692, 20.632], [6.69, 5.929, 15.604], [5.03, 4.874, 17.76], [5.051, 8.145, 23.883], [1.551, 2.896, 23.885], [-0.2, 9.441, 24.261], [3.081, 5.199, 17.361], [3.162, 10.729, 20.634], [7.559, 10.13, 15.912], [8.55, 1.42, 22.495], [1.549, 9.268, 20.042], [5.049, 9.394, 22.298], [5.268, 10.348, 16.527], [7.208, 7.914, 20.099], [5.051, 6.671, 22.493], [5.028, 10.778, 18.541], [6.798, 9.442, 24.258], [3.18, 3.575, 18.79], [6.801, 4.193, 24.259], [6.846, 3.561, 18.867], [-0.202, 4.192, 24.256], [-0.2, 5.56, 22.783], [8.551, 8.145, 23.886], [8.552, 6.672, 22.496], [-0.221, 10.629, 20.463], [8.496, 4.373, 20.062], [4.234, 5.751, 14.706], [-0.274, 8.077, 19.732], [10.187, 0.77, 16.68], [3.818, 7.069, 18.062], [5.91, 3.78, 14.739], [2.815, 3.681, 15.906], [5.042, 8.603, 19.975], [1.302, 9.544, 15.526], [1.598, 8.316, 18.02], [9.164, 5.709, 11.598], [10.036, 4.032, 16.327], [7.813, 9.251, 17.159], [6.464, 1.865, 16.846], [2.937, 8.051, 20.393], [3.842, 2.062, 14.301], [8.892, 8.21, 17.101], [5.785, 5.312, 14.56], [-0.183, 5.548, 16.332], [2.992, 2.216, 15.602], [0.568, 10.797, 15.481], [-0.329, 11.014, 14.265], [3.753, 1.47, 16.706], [1.719, 0.316, 18.508], [1.643, 1.559, 15.306], [8.434, 1.754, 14.955], [2.837, 7.923, 17.202]]}, "run_times": ["melt and quench of 2 cells with the learned potential PET-MAD, 64 runs (170 atoms): 2,454 to 5,757 s each on 4 vCPUs (AMD EPYC, Intel Xeon).", "r²SCAN relaxation, 128 runs (170 atoms): 108 to 1,222 s each on 16 vCPUs (AMD EPYC, Intel Xeon).", "HSE06 single point, 4 runs (170 atoms): 408 to 921 s each on 16 vCPUs (AMD EPYC, Intel Xeon)."]}